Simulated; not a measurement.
{"formula": "RbSr2OsO5", "space_group": "Immm", "property": "magnetic ground state among collinear orders", "method": {"name": "r²SCAN", "program": "dft", "known_error": "On insulators without a U in our tests, it told rightly whether a magnet has a net moment or is an antiferromagnet in 124 of 135, missed measured ordered moments by 0.4 μB on average, and gave an order to 9 of 22 that really have none. Its competing phases and elements may have used any of our builds. Put on one zero, their energies agreed within 0.13 meV per atom in nine of ten, but about one magnetic run in fifty ended in another state."}, "notes": ["The moments are spins alone, and a site's is that within a sphere whose radius is about 0.4 of its atom's shortest bond. That holds only a third to three quarters of a 4d or 5d ion's spin.", "A label such as O2 counts that element's sites, in the structure's order.", "The values with spin–orbit coupling rest on a further run, with no atom moved and the spins started along c. All the others leave it out.", "With spin–orbit coupling a gap in r²SCAN is usually too narrow, so it needn't be nearer the real one than the gap without.", "The magnetic orders were compared without spin–orbit coupling, which is strong on Os, and can change which is lowest."], "caution": "Some of these results are doubtful; see the notes after them.", "values": {"magnetic_order": "antiferromagnetic", "kind_of_order_is_decided_in_this_method": true, "net_moment_μB_per_formula_unit": 0.0, "site_moments_μB": {"Os": [1.22, -1.22], "O2": [0.12, -0.12]}, "with_spin_orbit": {"sizes_of_spin_moments_μB": {"Os": 1.18}}, "without_it_on_the_same_k_points": {"sizes_of_spin_moments_μB": {"Os": 1.22}}, "list_of_orders": [{"order": "the ground state's order (spins opposed in all of the Os–Os pairs at 3.97 Å, all at 6.23 Å and half at 6.77 Å)", "energy_meV_per_magnetic_atom": -155}, {"order": "spins opposed in all of the Os–Os pairs at 3.97 Å, half at 6.23 Å and half at 6.77 Å", "energy_meV_per_magnetic_atom": -154}, {"order": "spins opposed in all of the Os–Os pairs at 3.97 Å, none at 6.23 Å and half at 6.77 Å", "energy_meV_per_magnetic_atom": -152}, {"order": "spins opposed in none of the Os–Os pairs at 3.97 Å, all at 6.23 Å and half at 6.77 Å", "energy_meV_per_magnetic_atom": -5.3}, {"order": "parallel spins", "energy_meV_per_magnetic_atom": 0}]}, "structure": {"cell": {"a": 3.897, "b": 6.239, "c": 11.429}, "sites": [["Rb", "2a", 0, 0, 0], ["Sr", "4j", 0.5, 0, 0.2772], ["Os", "2c", 0.5, 0.5, 0], ["O", "2d", 0.5, 0, 0.5], ["O", "8l", 0, 0.2138, 0.3711]], "relaxed_in": "r²SCAN", "starting_structure": "a calculated one from the Alexandria database"}, "ground_state": {"method": "r²SCAN", "program": "dft", "energy_above_hull_meV_per_atom": 0}, "notes_on_the_results": {"notes": ["By their coarse meshes of k-points, the list's energies can be several meV off.", "Spins are opposed in all of the Os–Os pairs at 3.90 Å. The spins form alternating (110) layers, 3.3 Å apart. The pairs that O bridges at over 140° are Os–O–Os at 3.90 Å (180°), all opposed.", "This is the lowest state found from seven collinear starts. The list's distances and energies, per Os, are from rougher runs with fewer k-points, on the structure relaxed from parallel spins. With the two compared states relaxed and with the full k-points, this state lies 180 meV per Os below parallel spins. The list leaves out further states, from −3.2 up.", "Without a U, the gap in r²SCAN of a compound with moments on an open d shell can be several times too narrow."]}}